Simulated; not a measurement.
{"formula": "Cd3TeS2", "space_group": "Fdd2", "property": "surface energy and band edges", "of": {"face": "(0 1 0)", "termination": "S, with Cd2Te at 0.16 Å beneath it as cut"}, "method": {"name": "r²SCAN+rVV10 on a slab, with HSE06 for the band edges that are marked so", "program": "dft", "known_error": "In our tests on ten faces, ionisation energies were on average 0.4 eV off in HSE06 and 0.8 in r²SCAN, and up to 1.1 and 1.7 too low (MgO), and seven faces' affinities 0.3 and 0.4 eV off on average, and up to 0.9 and 1.2; the surface energy is untested."}, "notes": ["The cut breaks 3.8 Cd–S (2.56 Å) and 3.8 Cd–Te (2.80 Å) bonds per nm², for the two new faces together.", "The slab is bare and stoichiometric. A learned potential (PET-OMat) chose its cut and starting positions, from which r²SCAN+rVV10 relaxed it, with its middle held. A reconstruction may have been missed.", "The values leave out spin–orbit coupling.", "The remaining notes are on the crystal's structure and ground state.", "Without spin–orbit coupling, a narrow gap in r²SCAN+rVV10 of a compound of Sb, Te, Hg or Tl can be too wide as well as too narrow."], "values": {"surface_energy_J_per_m2": 0.44, "ionisation_energy_eV": 5.94, "electron_affinity_eV": 4.76, "ionisation_energy_hse06_eV": 6.21, "electron_affinity_hse06_eV": 4.54, "gap_at_face_eV": 1.18, "tensile_surface_stress_averaged_over_directions_N_per_m": 0.4, "outer_atoms_move_out_from_slab_middle_A": {"S": 0.06}}, "structure": {"cell": {"a": 8.579, "b": 25.74, "c": 12.114}, "sites": [["Cd", "16b", 0.0005, 0.2406, 0], ["Cd", "16b", 0.0184, 0.4186, 0.5164], ["Cd", "16b", 0.0182, 0.0783, 0.511], ["Te", "16b", 0.0017, 0.3295, 0.1331], ["S", "8a", 0, 0, 0.1355], ["S", "8a", 0, 0, 0.6361], ["S", "16b", 0.0006, 0.164, 0.1334]], "relaxed_in": "r²SCAN+rVV10", "starting_structure": "a calculated one from the Alexandria database", "slab": {"atoms": 48, "thickness_A": 25.7, "surface_cell": {"a": 7.42, "b": 7.42, "gamma": 109.4}}}, "ground_state": {"method": "r²SCAN+rVV10", "program": "dft", "energy_above_hull_meV_per_atom": 23, "magnetic_order": "none"}, "run_times": {"this_property": ["The learned potential PET-OMat, first guess at the structure, which DFT may not use (24 atoms): 10 s on 4 vCPUs (Intel Xeon).", "The learned potential PET-OMat, screening and relaxations of candidate slabs, 3 runs (at most 128 atoms): from 71 s (1 face) to 6.4 min (15 faces) on 16 vCPUs (AMD EPYC), summing to 10 min.", "r²SCAN+rVV10 relaxation in a fixed cell (24 atoms, 9 k-points, cell with vacuum, 6 steps): 1.9 min on 4 vCPUs (Intel Xeon 6975P-C).", "r²SCAN+rVV10 relaxation in a fixed cell (72 atoms, 4 k-points, cell with vacuum, 6 steps): 87 s on 16 vCPUs (AMD EPYC).", "r²SCAN+rVV10 single point, 5 runs: from 38 s (24 atoms, 9 k-points, cell with vacuum) to 4.6 min (72 atoms, 4 k-points, cell with vacuum) on 4 vCPUs (Intel Xeon), summing to 9.4 min.", "r²SCAN+rVV10 relaxation in a fixed cell, 4 runs (cell with vacuum): from 50 s (48 atoms, 9 k-points, 5 steps) to 4.0 min (192 atoms, 1 k-point, 5 steps) on 16 vCPUs (AMD EPYC), summing to 10 min.", "r²SCAN+rVV10 single point, 9 runs: from 22 s (72 atoms, 1 k-point, cell with vacuum) to 8.4 min (192 atoms, 4 k-points, cell with vacuum) on 16 vCPUs (AMD EPYC), summing to 29 min.", "r²SCAN+rVV10 single point (24 atoms, 4 k-points, cell with vacuum): 24 s on 4 vCPUs (AMD EPYC).", "r²SCAN+rVV10 single point (192 atoms, 9 k-points, cell with vacuum): 5.7 min on 32 vCPUs (AMD EPYC).", "r²SCAN+rVV10 single point with band energies, 3 runs: from 14 s (24 atoms, 32 k-points, bands at 1 k-point) to 8.9 min (120 atoms, 4 k-points, bands at 14 k-points, cell with vacuum) on 16 vCPUs (AMD EPYC), summing to 11 min.", "r²SCAN+rVV10 single point with band energies (192 atoms, 4 k-points, bands at 8 k-points, cell with vacuum): 8.8 min on 32 vCPUs (AMD EPYC).", "r²SCAN+rVV10 single point with band energies (24 atoms, 15 k-points, bands at 1 k-point): 29 s on 4 vCPUs (AMD EPYC).", "HSE06 single point (24 atoms, 32 k-points): 54 s on 32 vCPUs (AMD EPYC).", "HSE06 single point, 3 runs (cell with vacuum): from 45 s (24 atoms, 4 k-points) to 5.1 min (120 atoms, 1 k-point) on 16 vCPUs (AMD EPYC), summing to 7.4 min.", "Together these used 27 vCPU-hours.", "These runs were for 4 cuts of its faces together."]}}